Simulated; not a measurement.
{"formula": "CuZn5", "space_group": "Cm", "property": "plasma frequency and Fermi velocity", "method": {"name": "r²SCAN", "program": "The DFT code and BoltzTraP2 26.3.1", "known_error": "In our tests on 28 metals, its plasma frequencies missed the measured ones by 13% in the median and were mostly too high, most of all in the magnets Fe and FeSn, at 1.7 and 2.6 times the measured."}, "notes": ["BoltzTraP2 interpolated the bands from 6282 irreducible k-points. The sums over the Fermi surface are at 300 K, without spin–orbit coupling. The plasma frequency is Drude's, unscreened. All electrons are taken to have one mean free path λ, which isn't calculated. Correlations that make electrons heavier are left out."], "caution": "The crystal's structure or ground state is in some doubt; see the notes after the results.", "structure": {"cell": {"a": 9.647, "b": 2.725, "c": 6.3, "beta": 103.18}, "sites": [["Cu", "2a", 0, 0, 0], ["Zn", "2a", 0.0574, 0, 0.6163], ["Zn", "2a", 0.3388, 0, 0.6778], ["Zn", "2a", 0.3926, 0, 0.2725], ["Zn", "2a", 0.6668, 0, 0.3311], ["Zn", "2a", 0.7201, 0, 0.9484]], "relaxed_in": "r²SCAN", "starting_structure": "a calculated one from the Alexandria database"}, "values": {"plasma_frequency_eV": 8.27, "rms_fermi_velocity_1e5_m_per_s": 14.1, "resistivity_times_mean_free_path_1e-16_ohm_m2": 10.4, "lowest_plasma_frequency_eV": 8.04, "highest_plasma_frequency_eV": 8.47, "resistivity_times_mean_free_path_along_best_axis_1e-16_ohm_m2": 10.0, "resistivity_times_mean_free_path_along_worst_axis_1e-16_ohm_m2": 11.1}, "ground_state": {"method": "r²SCAN", "program": "dft", "energy_above_hull_meV_per_atom": 5, "magnetic_order": "none"}, "notes_on_the_results": {"notes": ["The plasma frequency is 8.47 eV at 26° from the normal to the ab plane, 8.29 along b and 8.04 at 3° from [10−1], with a root mean square of 8.27. On their own k-mesh, these sums have 0.18 states per eV and atom at the Fermi level.", "The resistivity times λ is 10.0 × 10⁻¹⁶ Ω m² at 22° from the normal to the ab plane, 10.1 along b and 11.1 at 7° from [10−1], with a harmonic mean of 10.4.", "The remaining notes are on the crystal's structure and ground state.", "Another structure of this formula, one from OQMD in space group P-62m, lies 5 meV per atom below the crystal."]}, "run_times": {"this_property": ["r²SCAN single point with band energies (6 atoms, 588 k-points, bands at 262 k-points): 30 s on 4 vCPUs (AMD EPYC).", "r²SCAN single point with band energies, 8 runs (6 atoms, 588 k-points): from 9 s (bands at 320 k-points) to 31 s (bands at 2,094 k-points) on 16 vCPUs (AMD EPYC), summing to 2.5 min.", "BoltzTraP2, band interpolation and Boltzmann transport, 3 runs (6 atoms, 4 bands): from 7 s (262 irreducible k-points) to 22 s (1,926 irreducible k-points) on 4 vCPUs (AMD EPYC), summing to 37 s.", "BoltzTraP2, band interpolation and Boltzmann transport (6 atoms, 4 bands, 6,282 irreducible k-points): 90 s on 32 vCPUs (Intel Xeon).", "Together these used 92 vCPU-minutes."]}}